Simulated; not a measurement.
{"formula": "Sr2UVO6", "space_group": "P2_1/c", "property": "effective masses", "method": {"name": "r²SCAN+U without spin–orbit coupling or phonons, as the bare bands' conductivity masses, averaged over each edge's carriers at 300 K", "program": "The DFT code and BoltzTraP2 26.3.1"}, "notes": ["A carrier's mass is the harmonic mean over directions.", "The distance to the next band is the least at one k-point, among the states within 0.1 eV of the edge.", "The moments are held in their order, which a real crystal may have lost at 300 K. Another order, even of nearly the same energy, can halve or double a heavy mass.", "Values are capped at 50 mₑ. A heavier mass is only rough, and the interpolation's noise can make it far too light.", "These masses can depend strongly on the U, and with the same U two codes differed by a quarter in one of our tests. Real carriers in such a crystal may hop as small polarons, which are left out.", "In reality an actinide's 5f bands are much changed by spin–orbit coupling and by correlation, which are left out, so the figures for any edge that is made of them are only a rough guide.", "Coordinates of k are in the reciprocal axes of the conventional cell.", "The remaining notes are on the crystal's structure and ground state.", "The ground state's moments on uranium are the spins alone, without the orbital moments that spin–orbit coupling brings. The real moments on uranium, and their order, may be quite different, or they may vanish.", "In our tests on oxides, the gap in r²SCAN with a U missed measured ones by 0.5 eV on average, and was about as often too wide as too narrow.", "r²SCAN+U can choose the wrong magnetic order, or give one to a crystal that really has none."], "caution": "Some of these results are doubtful; see the notes after them.", "values": {"electron_mass_mₑ": 5.8, "electron_masses_by_direction_mₑ": {"along b": 3.8, "along a": 3.9, "normal to the ab plane": "over 50"}, "electron_density_of_states_mass_mₑ": 7.2, "effective_density_of_conduction_states_at_300_K_per_cm3": 4.8e+20, "conduction_bottom_at": "Γ", "distance_to_the_next_conduction_band_of_its_spin_eV": 0.47, "hole_mass_mₑ": "over 50", "hole_masses_by_direction_mₑ": {"along b": "over 50", "at 13° from the normal to the ab plane": "over 50", "at 13° from a": "over 50"}, "hole_density_of_states_mass_mₑ": 37, "effective_density_of_valence_states_at_300_K_per_cm3": 5.6e+21, "valence_top_at": "zone-boundary point k = (0, 0, 0.5)", "distance_to_the_next_valence_band_of_its_spin_eV": 0.0}, "structure": {"cell": {"a": 5.763, "b": 5.781, "c": 10.036, "beta": 124.69}, "sites": [["Sr", "4e", 0.2576, 0.0304, 0.7515], ["U", "2a", 0, 0, 0], ["V", "2d", 0.5, 0, 0.5], ["O", "4e", 0.1835, 0.0153, 0.2522], ["O", "4e", 0.2601, 0.7052, 0.0364], ["O", "4e", 0.3312, 0.2222, 0.0347]], "relaxed_in": "r²SCAN+U (U = 1 eV on uranium and 1 eV on V)", "starting_structure": "a calculated one from the Alexandria database"}, "ground_state": {"method": "r²SCAN+U", "program": "dft", "energy_above_hull_meV_per_atom": 0, "magnetic_order": "antiferromagnetic", "kind_of_order_is_decided_in_this_method": false}, "notes_on_the_results": {"notes": ["The conduction band comes within 0.02 eV of its bottom at the zone-boundary point k = (0, 0, 0.5) too.", "Electrons, whose edge lies at Γ: 3.78 mₑ along b, 3.93 along a and 2300 normal to the ab plane, with a harmonic mean of 5.77. Their band comes within 0.02 eV of that edge at the zone-boundary point k = (0, 0, 0.5), where the gap counts as direct. Their density-of-states mass, with all bands and valleys, is 7.17 mₑ. At the edge's own wavevector, the next band of its spin lies 1.05 eV higher. Among the states within 0.1 eV of the edge, that vertical distance falls to about 0.47 eV.", "Holes, whose edge lies at the zone-boundary point k = (0, 0, 0.5): 68 mₑ along b, 73 at 13° from the normal to the ab plane and 140 at 13° from a, with a harmonic mean of 84. Their density-of-states mass, with all bands and valleys, is 36.6 mₑ. At the edge's own wavevector, the next band of its spin lies 0.02 eV lower. Among the states within 0.1 eV of the edge, that vertical distance falls to zero.", "HSE06 puts the conduction bottom at zone-boundary point k = (0, 0, 0.5), so the electrons' masses may differ from these.", "HSE06 puts the valence top at zone-boundary point k = (0.5, 0.5, 0), so the holes' masses may differ from these.", "The gap of these bands, 1.50 eV, is well under HSE06's, 2.99, so their edges may be other states than the real ones, or have other shapes.", "The remaining notes are on the crystal's structure and ground state.", "The magnetic order is undecided, since the lowest states are too close to rank with confidence.", "The gap depends on the order: in r²SCAN+U and on the same k-points, another state, with a net moment of 3.0 μB per formula unit, has a gap that is 0.35 eV narrower."], "on_the_method": {"known_error": "We have no test on magnets or on bands as narrow as its electrons' and holes', whose masses depend strongly on the functional and the U, and whose real carriers often hop as small polarons."}}, "run_times": {"this_property": ["r²SCAN+U single point with band energies, 6 runs (20 atoms, 150 k-points, spin-polarised): from 73 s (bands at 1 k-point) to 3.1 min (bands at 320 k-points) on 16 vCPUs, summing to 12 min.", "BoltzTraP2, band interpolation and Boltzmann transport (20 atoms, 8 bands, 420 irreducible k-points): 8 s on 4 vCPUs (AMD EPYC).", "Together these used 3.2 vCPU-hours."]}}